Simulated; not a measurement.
{"formula": "YPd5P2", "space_group": "Immm", "property": "Bader charges", "method": {"name": "r²SCAN, with Bader's analysis of the density", "program": "our DFT code", "known_error": "In our tests on over 100 crystals, our DFT code's and VASP's mean charges of an element differed by 0.01 e in the median, and by about 0.3 e at most, in perchlorates, where our DFT code's match a calculation with all the electrons."}, "notes": ["Sites are numbered by element in the order of the structure's list, and are given only where an element's atoms differ by 0.05 e or more.", "A Bader charge is not an oxidation state: in a salt it's usually smaller, and in an alloy it also counts how the atoms share the space.", "Our own script averages the atoms' charges, and gives any maximum of the density on a bond between two like atoms of a non-metal or metalloid to those atoms.", "Electrons between the atoms, as in an electride, count as an atom's unless the density has a maximum there."], "values": {"mean_charges_e": {"Y": 1.87, "Pd": -0.25, "P": -0.3}, "charges_of_unlike_sites_e": {"Pd1": -0.2, "Pd2": -0.27}, "mean_basin_volumes_Å3": {"Y": 15.4, "Pd": 16.9, "P": 14.9}}, "structure": {"cell": {"a": 4.031, "b": 6.988, "c": 9.216}, "sites": [["Y", "2a", 0, 0, 0], ["Pd", "2d", 0.5, 0, 0.5], ["Pd", "8l", 0, 0.1995, 0.3475], ["P", "4j", 0.5, 0, 0.2471]], "relaxed_in": "r²SCAN", "starting_structure": "a calculated one from the Alexandria database"}, "ground_state": {"method": "r²SCAN", "program": "our DFT code", "energy_above_hull_meV_per_atom": 65, "magnetic_order": "none"}, "run_times": {"this_property": ["Our DFT code, r²SCAN single point with Bader charges (8 atoms, 720 k-points): 22 s on 4 vCPUs (AMD EPYC)."]}}